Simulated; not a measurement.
{"formula": "Ga3O3N", "space_group": "P-6", "property": "electric field gradients and quadrupole couplings", "method": {"name": "r²SCAN", "program": "dft", "known_error": "In our tests on 74 crystals, 83 quadrupole couplings of various elements lay typically 10% from the measured ones, and within 25% four times in five, though small ones can be far off."}, "notes": ["The gradients are for atoms at rest. Vzz is the tensor's principal value of largest size. A coupling is the size of eQVzz/h, for the isotope's tabulated quadrupole moment Q (Stone, IAEA, INDC(NDS)-0833, 2021). A site's number counts its element's sites in the structure's order.", "The remaining notes are on the crystal's structure and ground state.", "The gap in r²SCAN is typically 20 to 30% too narrow, by our tests."], "caution": "The crystal's structure or ground state is in some doubt; see the notes after the results.", "values": {"sites": {"Ga1": {"Vzz_1e21_V_per_m2": -6.28, "asymmetry": 0.34, "Vzz_axis": "at right angles to c (towards a neighbouring N)", "isotope": "69Ga", "quadrupole_coupling_size_MHz": 26.0, "highest_NQR_line_MHz": 13.2}, "Ga2": {"Vzz_1e21_V_per_m2": -9.63, "asymmetry": 0.44, "Vzz_axis": "at right angles to c (towards a neighbouring N)", "isotope": "69Ga", "quadrupole_coupling_size_MHz": 39.8, "highest_NQR_line_MHz": 20.5}, "Ga3": {"Vzz_1e21_V_per_m2": -9.76, "asymmetry": 0.23, "Vzz_axis": "towards a neighbouring N", "isotope": "69Ga", "quadrupole_coupling_size_MHz": 40.3, "highest_NQR_line_MHz": 20.4}, "O1": {"Vzz_1e21_V_per_m2": -9.65, "asymmetry": 0.0, "isotope": "17O", "quadrupole_coupling_size_MHz": 5.97, "highest_NQR_line_MHz": 1.79}, "O2": {"Vzz_1e21_V_per_m2": -9.77, "asymmetry": 0.0, "isotope": "17O", "quadrupole_coupling_size_MHz": 6.05, "highest_NQR_line_MHz": 1.82}, "O3": {"Vzz_1e21_V_per_m2": -9.35, "asymmetry": 0.01, "isotope": "17O", "quadrupole_coupling_size_MHz": 5.78, "highest_NQR_line_MHz": 1.74}, "O4": {"Vzz_1e21_V_per_m2": -9.77, "asymmetry": 0.1, "isotope": "17O", "quadrupole_coupling_size_MHz": 6.05, "highest_NQR_line_MHz": 1.81}, "N1": {"Vzz_1e21_V_per_m2": -5.94, "asymmetry": 0.0, "isotope": "14N", "quadrupole_coupling_size_MHz": 2.94, "highest_NQR_line_MHz": 2.2}, "N2": {"Vzz_1e21_V_per_m2": -5.59, "asymmetry": 0.07, "isotope": "14N", "quadrupole_coupling_size_MHz": 2.77, "highest_NQR_line_MHz": 2.12}}}, "structure": {"cell": {"a": 8.145, "c": 6.294}, "sites": [["Ga", "3j", 0.2621, 0.0998, 0], ["Ga", "3k", 0.2551, 0.0966, 0.5], ["Ga", "6l", 0.0709, 0.5721, 0.244], ["O", "1a", 0, 0, 0], ["O", "2h", "1/3", "2/3", 0.2698], ["O", "3k", 0.3784, 0.3653, 0.5], ["O", "6l", 0.3347, 0.027, 0.253], ["N", "1b", 0, 0, 0.5], ["N", "3j", 0.0036, 0.6452, 0]], "relaxed_in": "r²SCAN", "starting_structure": "a calculated one from the Alexandria database"}, "ground_state": {"method": "r²SCAN", "program": "dft", "energy_above_hull_meV_per_atom": 72, "magnetic_order": "none"}, "notes_on_the_results": {"notes": ["By Löwdin's projections, Ga1's p orbital along the axis of Vzz holds 0.45 electrons, and the two across it 0.40 each on average; Ga2's p orbital along the axis of Vzz holds 0.45 electrons, and the two across it 0.40 each on average; Ga3's p orbital along the axis of Vzz holds 0.46 electrons, and the two across it 0.40 each on average. These counts move charge from anions to cations, so they compare only between sites with like neighbours, and to about 0.03 electron. In our tests an imbalance of under 0.2 electron followed the gradient poorly.", "The remaining notes are on the crystal's structure and ground state.", "Another structure of this formula, one from the Materials Project in space group R-3m, lies 23 meV per atom below the crystal."]}, "run_times": {"this_property": ["r²SCAN single point with electric field gradients (28 atoms, 150 k-points): 11 s on 16 vCPUs (AMD EPYC).", "r²SCAN single point (28 atoms, 150 k-points): 23 s on 16 vCPUs (AMD EPYC).", "Together these used 9.1 vCPU-minutes."]}}